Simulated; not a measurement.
{"formula": "HfZrO4", "space_group": "Cmmm", "property": "phonon-limited carrier mobility", "of": {"carriers": "electrons"}, "method": {"name": "Iterated Boltzmann equation with all phonons and electron–phonon matrix elements in PBEsol at the structure given, dipoles and quadrupoles included, on bands that our own script fitted to HSE06's, with spin–orbit coupling in the bands but not in the permittivities", "program": "ABINIT 10.8.3, and our DFT code for HSE06's bands", "known_error": "It leaves out defects and polarons, and in our tests on oxides of early transition metals, for KTaO₃'s and anatase's electrons, it gave five and eight times the measured mobilities. Those tests didn't give the force constants the widened gap's screening."}, "notes": ["The conductivity mass is the harmonic mean over three axes.", "In an oxide whose conduction band is made of d states, as this one's may be, the electrons drag a distortion of the lattice along. This calculation leaves that out, and gave two such oxides five and eight times their measured mobilities.", "Values without an axis are means over directions.", "The acoustic phonons' share is that of the resistivity's mean over directions, on the coarser mesh of wavevectors.", "The remaining notes are on the crystal's structure and ground state.", "The gap in r²SCAN is typically 20 to 30% too narrow, by our tests."], "caution": "Some of these results are doubtful; see the notes after them.", "values": {"drift_mobility_300K_cm2_per_V_s": 37, "drift_mobility_by_axis_300K_cm2_per_V_s": {"a": 57, "b": 4.2, "c": 48}, "weighted_mobility_300K_cm2_per_V_s": 98, "diffusion_coefficient_300K_cm2_per_s": 0.96, "momentum_relaxation_time_300K_fs": 19, "acoustic_branches_share_of_resistance_to_nearest_5_percent": 0, "conductivity_mass_300K_in_electron_masses": 0.94, "conductivity_mass_by_axis_300K_in_electron_masses": {"a": 0.59, "b": 12, "c": 0.7}, "density_of_states_mass_of_all_valleys_300K_in_electron_masses": 1.9, "effective_density_of_states_300K_1e19_per_cm3": 6.7, "modelled_seebeck_coefficient_at_1e18_per_cm3_300K_microvolt_per_K": -540, "modelled_highest_power_factor_300K_microwatt_per_cm_K2": 13, "electronic_permittivity": 4.2, "static_permittivity": 33.8, "highest_phonon_energy_meV": 96}, "structure": {"cell": {"a": 6.856, "b": 6.871, "c": 3.239}, "sites": [["Hf", "2a", 0, 0, 0], ["Zr", "2c", 0.5, 0, 0.5], ["O", "4g", 0.3043, 0, 0], ["O", "4j", 0, 0.1935, 0.5]], "relaxed_in": "r²SCAN", "starting_structure": "a calculated one from the Materials Project"}, "ground_state": {"method": "r²SCAN", "program": "our DFT code", "energy_above_hull_meV_per_atom": 52, "magnetic_order": "none"}, "notes_on_the_results": {"notes": ["The power factor isn't converged with the carriers' mesh of wavevectors.", "Hf and Zr are ordered here on sites with like surroundings, over which a real sample may mix them at random. The mobility is the ordered model's. Order can split the bands' edges, and scattering by disorder is left out, so the disordered alloy's may be several times lower.", "Of the electrons, 70% lie in one valley at Γ and 29% in one valley at the zone-boundary point k = (0, 1, 0) in the cell's reciprocal vectors (16 meV further from the gap). HSE06 can misplace one valley against another by 0.1 eV, which could change the mobility severalfold.", "The permittivities are PBEsol's, with its gap widened by 1.71 eV, as much as HSE06 widens it between PBEsol's edges. 1/ε∞ − 1/ε₀, together with the polar phonons' energy, sets how strongly those of long wavelength scatter. At shorter wavelengths the scattering keeps more of PBEsol's own screening.", "The long-range part of PBEsol's force constants is given the same widened gap's screening, by our own script. That is approximate, since its reach in wavevector (0.25 Å⁻¹) is our own choice. It stiffens the polar phonons further from Γ than their fields are strengthened, which can leave the mobility a little too high.", "Its a and b are so nearly equal that its shear waves in their plane are poorly interpolated. That hardly affects the mobility, since acoustic phonons cause little of the resistance.", "The Seebeck coefficient and the power factor are from a model with these carriers alone, in which the conductivity is a power of the energy, fitted to the Boltzmann equation's solution. The power factor is the highest within the doping that the model covers, at about 9 × 10¹⁹ per cm³. The model leaves out scattering by dopants, screening by their carriers, and phonon drag. In our tests on 19 samples of seven crystals, within the doping that it covers, it gave 0.3 to 1.4 times the measured Seebeck coefficients, and typically 0.8 times. It gave 1.2 to 6 times four measured power factors. Whether a crystal with so wide a gap can be doped that far isn't calculated. With a third as many wavevectors the power factor is 75% higher, so it isn't converged. On that mesh the mobility changes the other way, so the difference comes from the model's fitted exponent or the density-of-states mass.", "With a third as many wavevectors for the carriers, the mobility is 6% lower. That is for the mean. The coarser mesh gives 55 along a, 4.4 along b and 44 along c.", "So large a static permittivity rests on soft harmonic phonons, in a functional that didn't relax the structure, and may be far off. Seven such crystals got 0.5 to 4.7 times their measured values, and typically 1.2 times.", "The remaining notes are on the crystal's structure and ground state.", "Another structure of this formula, one from the Materials Project in space group I4_1md, lies 15 meV per atom below the crystal."]}, "run_times": {"this_property": ["ABINIT, PBEsol search for band valleys with its ground state (6 atoms, bands with spin–orbit coupling): 26 min on 32 vCPUs (AMD EPYC).", "ABINIT, PBEsol DFPT electron–phonon coupling with its ground state and iterative Boltzmann mobilities (6 atoms, 80-point q-mesh, k-meshes up to 18×18×36 near the band edge, bands with spin–orbit coupling): 1.9 h on 60 vCPUs (AMD EPYC)."]}}